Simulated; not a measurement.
{"material": "YGa₂ on O-terminated diamond(110)", "family": "contacts to diamond", "design": {"semiconductor": "diamond", "face": "(110)", "contact": "YGa2", "termination": "O"}, "name": "YGa₂ on O-terminated diamond(110)", "semiconductor": "diamond", "semiconductor_face": "(110)", "contact": "YGa2", "contact_structure": "relaxed from COD 1523117", "contact_space_group": "P6/mmm", "spin": "none, so any magnetic order is left out", "terminating_element": "O", "segregated_element": null, "method": "Periodic cells of alternating semiconductor and contact, each with two interfaces and its own orientation of the contact, which takes the strain. The learned potential PET-MAD chose each cell's endings and arrangement. Our DFT code then relaxed all but the semiconductor's middle in r²SCAN (PAW, 480 eV). A barrier joins r²SCAN's Fermi level to the bulk's HSE06 band edges through the electrostatic potential in that middle, with spin–orbit coupling in the valence edge. It and the interface energy are means of the cell's two interfaces. The interface energy is against the bulk semiconductor and the strained contact, whose strain energy is the learned potential's, at the chemical potentials given, which are in the middle of any range that is left free, and against the pure element for any added atoms. That with no reservoir has each cell at the potentials that favour it least, of those that the two crystals allow. A relaxation has settled once its forces are under 0.12 eV/Å and the next step promises under 0.03 eV, or once they are under 0.35 eV/Å and two steps have gained under 0.03 eV.", "check_against_measurements": {"summary": "This method failed its comparison with measurements on such contacts. Against published hole barriers of 38 contacts on bare or terminated diamond, it was 0.62 eV off (root mean square), and 0.31 eV too high on average. The difference between two contacts or terminations was 0.66 eV off, which ties with the 0.67 eV of predicting none. Compounds and interface energies are unchecked. That comparison came before terminated faces were made to keep their order, and a rerun of most of those cases was no better. The calculated gap is 5.30 eV, against a measured 5.47 (as quoted by Baumann and Nemanich, Journal of Applied Physics 83, 2072, 1998). So these values are this method's, and aren't known to be a real contact's.", "properties": {}}, "notes": ["with one cell, the barrier is that of the arrangement found, and another search could give a different one", "the interface energy includes the added atoms' binding, against their own gas or crystal, so it can be negative", "every interface is clean and at 0 K; the search lets the outer 3 to 4 Å of each crystal mix, which for a reactive metal can take up most or all of the contact, as that may be only 11 Å thick", "the search is short and can miss the lowest arrangement, and the barriers have no image lowering or band bending", "the k-mesh is shifted to leave out the zone's centre, so states at a band's very edge aren't sampled; a negative barrier means that the Fermi level lies in the band, and its size is rough", "VASP supplied the band edges' small steps from the k-mesh to the true extrema, and the spin–orbit shift", "each face has one terminating atom for each of its outer atoms, and the search favoured arrangements that keep that layer on it under the contact"], "electron_barrier_eV": 4.06, "hole_barrier_eV": 1.23, "hse06_band_gap_eV": 5.3, "interface_energy_J_per_m2": -2.56, "interface_energy_with_no_reservoir_J_per_m2": -1.93, "values_are": "means over the cells", "cells_without_a_result": 0, "barrier_standard_error_eV": 0.52, "barrier_standard_error_is": "from the 0.52 eV by which such a contact's cells usually scatter", "chemical_potentials_against_the_elements_eV": {"C": 0.0, "Y": -1.18, "Ga": -0.59}, "cells": [{"contact_face": "(0001)", "contact_strains_percent": [5.5, -6.2], "area_angstrom2": 44.8, "formula": "C150Ga18O20Y12", "electron_barrier_eV": 4.06, "hole_barrier_eV": 1.23, "interface_energy_J_per_m2": -2.56, "rough_electron_barriers_at_the_semiconductors_upper_and_lower_faces_from_the_field_in_its_middle_eV": [4.17, 3.96], "k_mesh": [6, 4, 1], "largest_force_eV_per_angstrom": 0.246, "relaxation_settled": true, "thickest_mixed_layer_angstrom": 0.0, "contact_atoms": 30, "contact_atoms_over_3.6_angstrom_from_the_semiconductors": 24, "structure_from_the_learned_potential": {"lattice_angstrom": [[2.518, 3.561, 0.0], [-7.553, 7.121, 0.0], [0.497, 0.256, 36.18]], "species": ["Ga", "Ga", "Ga", "Ga", "Ga", "Ga", "Y", "Y", "Y", "O", "O", "O", "O", "O", "O", "O", "O", "O", "O", "C", "C", "C", "C", "C", "C", "C", "C", "C", "C", "C", "C", "C", "C", "C", "C", "C", "C", "C", "C", "C", "C", "C", "C", "C", "C", "C", "C", "C", "C", "C", "C", "C", "C", "C", "C", "C", "C", "C", "C", "C", "C", "C", "C", "C", "C", "C", "C", "C", "C", "C", "C", "C", "C", "C", "C", "C", "C", "C", "C", "C", "C", "C", "C", "C", "C", "C", "C", "C", "C", "C", "C", "C", "C", "C", "C", "C", "C", "C", "C", "C", "C", "C", "C", "C", "C", "C", "C", "C", "C", "C", "C", "C", "C", "C", "C", "C", "C", "C", "C", "C", "C", "C", "C", "C", "C", "C", "C", "C", "C", "C", "C", "C", "C", "C", "C", "C", "C", "C", "C", "C", "C", "C", "C", "C", "C", "C", "C", "C", "C", "C", "C", "C", "C", "C", "C", "C", "C", "C", "C", "C", "C", "C", "C", "C", "C", "C", "C", "C", "C", "O", "O", "O", "O", "O", "O", "O", "O", "O", "O", "Y", "Y", "Y", "Ga", "Ga", "Ga", "Ga", "Ga", "Ga", "Y", "Y", "Y", "Ga", "Ga", "Ga", "Ga", "Ga", "Ga", "Y", "Y", "Y"], "cartesian_positions_angstrom": [[-0.987, 2.115, -14.718], [-4.349, 9.247, -14.712], [-2.621, 5.665, -14.697], [-4.681, 6.851, -14.62], [1.163, 3.289, -14.387], [-3.002, 3.308, -14.304], [-6.722, 7.854, -12.088], [-2.638, 8.035, -12.084], [-0.456, 4.527, -11.979], [-2.582, 6.121, -11.103], [-1.063, 1.748, -11.067], [-5.189, 6.372, -11.018], [-5.122, 9.999, -10.851], [0.375, 3.454, -10.459], [-3.908, 8.014, -10.42], [-3.98, 4.362, -10.418], [-1.846, 3.994, -10.246], [-6.354, 8.132, -10.225], [-0.596, 5.757, -10.115], [-2.692, 6.06, -9.626], [-1.043, 1.935, -9.581], [-5.118, 6.16, -9.571], [-5.01, 9.76, -9.474], [-2.16, 2.893, -9.464], [-1.583, 5.114, -9.435], [-3.918, 5.252, -9.445], [-3.815, 8.845, -9.399], [0.159, 2.756, -9.366], [-6.228, 8.934, -9.237], [-2.561, 7.075, -8.249], [1.315, 4.51, -8.255], [0.025, 0.037, -8.216], [-5.052, 7.114, -8.222], [-3.822, 4.4, -8.181], [-3.794, 7.978, -8.166], [0.04, 3.642, -8.164], [-2.51, 3.546, -8.128], [-1.272, 4.468, -8.112], [-6.271, 8.022, -8.08], [-2.539, 6.203, -6.96], [-1.228, 1.813, -6.948], [-5.048, 6.205, -6.953], [-3.798, 5.306, -6.933], [-5.03, 9.793, -6.934], [-2.512, 2.665, -6.911], [-3.784, 8.878, -6.92], [-1.263, 5.349, -6.903], [0.026, 2.708, -6.915], [-6.282, 8.908, -6.863], [-2.526, 7.106, -5.682], [1.27, 4.46, -5.679], [-5.037, 7.104, -5.671], [-3.787, 4.438, -5.668], [0.006, 0.004, -5.673], [-2.517, 3.558, -5.655], [-3.782, 7.995, -5.664], [-1.262, 4.457, -5.651], [0.005, 3.572, -5.662], [-6.285, 8.009, -5.638], [-5.042, 6.22, -4.408], [-2.526, 6.223, -4.413], [-1.25, 1.787, -4.412], [-2.517, 2.668, -4.403], [-1.262, 5.342, -4.401], [-3.785, 8.894, -4.408], [-3.784, 5.333, -4.407], [-5.038, 9.792, -4.408], [0.007, 2.679, -4.401], [-6.293, 8.898, -4.397], [-5.036, 7.121, -3.147], [-3.777, 8.011, -3.147], [-2.518, 3.561, -3.147], [-1.259, 4.451, -3.147], [-2.518, 7.121, -3.147], [-3.777, 4.451, -3.147], [-5.036, 10.682, -3.147], [-6.294, 8.011, -3.147], [0.0, 3.561, -3.147], [1.259, 4.451, -3.147], [-3.777, 8.902, -1.888], [-5.036, 6.231, -1.888], [-1.259, 5.341, -1.888], [-2.518, 2.67, -1.888], [-3.777, 5.341, -1.888], [-2.518, 6.231, -1.888], [1.259, 1.78, -1.888], [-5.036, 9.792, -1.888], [-1.259, 1.78, -1.888], [0.0, 2.67, -1.888], [-5.036, 7.121, -0.629], [-3.777, 8.011, -0.629], [-2.518, 3.561, -0.629], [-1.259, 4.451, -0.629], [-2.518, 7.121, -0.629], [-3.777, 4.451, -0.629], [-7.553, 7.121, -0.629], [-6.294, 8.011, -0.629], [0.0, 3.561, -0.629], [1.259, 4.451, -0.629], [-3.777, 8.902, 0.629], [-5.036, 6.231, 0.629], [-1.259, 5.341, 0.629], [-2.518, 2.67, 0.629], [-3.777, 5.341, 0.629], [-2.518, 6.231, 0.629], [1.259, 1.78, 0.629], [-5.036, 9.792, 0.629], [-1.259, 1.78, 0.629], [0.0, 2.67, 0.629], [-5.036, 7.121, 1.888], [-3.777, 8.011, 1.888], [-2.518, 3.561, 1.888], [-1.259, 4.451, 1.888], [-2.518, 7.121, 1.888], [-3.777, 4.451, 1.888], [-5.036, 10.682, 1.888], [-6.294, 8.011, 1.888], [0.0, 3.561, 1.888], [1.259, 4.451, 1.888], [-3.777, 8.902, 3.147], [-5.036, 6.231, 3.147], [-1.259, 5.341, 3.147], [-2.518, 2.67, 3.147], [-3.777, 5.341, 3.147], [-2.518, 6.231, 3.147], [-6.294, 8.902, 3.147], [-5.036, 9.792, 3.147], [-1.259, 1.78, 3.147], [0.0, 2.67, 3.147], [-6.289, 8.012, 4.377], [0.009, -0.002, 4.394], [1.26, 4.448, 4.398], [-1.256, 4.457, 4.399], [-3.773, 4.45, 4.403], [-0.002, 3.564, 4.412], [-2.513, 3.566, 4.414], [-5.03, 7.119, 4.42], [-2.515, 7.121, 4.423], [-3.769, 8.008, 4.427], [-6.286, 8.899, 5.602], [-5.028, 9.788, 5.638], [-1.262, 1.778, 5.651], [-3.769, 5.334, 5.651], [-1.261, 5.337, 5.652], [0.002, 2.663, 5.678], [-2.522, 6.236, 5.692], [-2.516, 2.66, 5.683], [-5.021, 6.228, 5.7], [-3.768, 8.907, 5.701], [-6.288, 8.013, 6.802], [0.004, 0.026, 6.859], [-1.259, 4.441, 6.88], [1.255, 4.434, 6.883], [-3.761, 4.444, 6.884], [-0.013, 3.566, 6.966], [-2.502, 3.553, 6.964], [-5.022, 7.138, 6.978], [-2.51, 7.159, 6.978], [-3.782, 8.024, 7.002], [-6.288, 8.891, 7.986], [-5.084, 9.823, 8.052], [-3.742, 5.323, 8.087], [-1.26, 5.301, 8.105], [-1.231, 1.7, 8.125], [-2.496, 6.215, 8.207], [-0.0, 2.538, 8.28], [-3.815, 9.002, 8.302], [-4.995, 6.202, 8.3], [-2.502, 2.545, 8.331], [-6.126, 8.035, 8.942], [-1.361, 4.431, 9.08], [-3.603, 4.504, 9.103], [1.255, 4.402, 9.26], [2.211, 3.309, 9.333], [-2.563, 6.561, 9.531], [-3.963, 8.598, 9.614], [-4.823, 6.501, 9.687], [0.058, 2.639, 9.755], [-2.499, 2.672, 9.765], [-5.813, 8.463, 10.812], [-4.656, 4.64, 10.815], [-0.443, 4.443, 10.844], [1.705, 3.567, 13.134], [-4.163, 7.11, 13.254], [-2.508, 3.523, 13.307], [-2.143, 5.903, 13.386], [-3.811, 9.506, 13.398], [-0.44, 2.364, 13.464], [-0.161, 4.744, 15.366], [-6.04, 8.304, 15.374], [-4.397, 4.749, 15.383], [-0.424, 2.38, 17.429], [-3.779, 9.495, 17.493], [-2.104, 5.93, 17.44], [-2.467, 3.553, 17.503], [1.734, 3.56, 17.472], [-4.145, 7.117, 17.486], [-0.176, 4.748, 19.571], [-6.087, 8.334, 19.548], [-4.362, 4.726, 19.58]]}, "structure_relaxed_in_r2scan": {"lattice_angstrom": [[2.518, 3.561, 0.0], [-7.553, 7.121, 0.0], [0.542, 0.285, 36.218]], "species": ["Ga", "Ga", "Ga", "Ga", "Ga", "Ga", "Y", "Y", "Y", "O", "O", "O", "O", "O", "O", "O", "O", "O", "O", "C", "C", "C", "C", "C", "C", "C", "C", "C", "C", "C", "C", "C", "C", "C", "C", "C", "C", "C", "C", "C", "C", "C", "C", "C", "C", "C", "C", "C", "C", "C", "C", "C", "C", "C", "C", "C", "C", "C", "C", "C", "C", "C", "C", "C", "C", "C", "C", "C", "C", "C", "C", "C", "C", "C", "C", "C", "C", "C", "C", "C", "C", "C", "C", "C", "C", "C", "C", "C", "C", "C", "C", "C", "C", "C", "C", "C", "C", "C", "C", "C", "C", "C", "C", "C", "C", "C", "C", "C", "C", "C", "C", "C", "C", "C", "C", "C", "C", "C", "C", "C", "C", "C", "C", "C", "C", "C", "C", "C", "C", "C", "C", "C", "C", "C", "C", "C", "C", "C", "C", "C", "C", "C", "C", "C", "C", "C", "C", "C", "C", "C", "C", "C", "C", "C", "C", "C", "C", "C", "C", "C", "C", "C", "C", "C", "C", "C", "C", "C", "C", "O", "O", "O", "O", "O", "O", "O", "O", "O", "O", "Y", "Y", "Y", "Ga", "Ga", "Ga", "Ga", "Ga", "Ga", "Y", "Y", "Y", "Ga", "Ga", "Ga", "Ga", "Ga", "Ga", "Y", "Y", "Y"], "cartesian_positions_angstrom": [[-1.043, 2.094, -14.673], [-4.395, 9.216, -14.661], [-2.688, 5.648, -14.636], [-4.755, 6.82, -14.55], [1.102, 3.251, -14.392], [-3.074, 3.278, -14.351], [-6.803, 7.9, -12.16], [-2.614, 8.049, -12.114], [-0.534, 4.547, -12.022], [-2.65, 6.127, -11.107], [-1.072, 1.743, -11.089], [-5.231, 6.358, -10.984], [-5.097, 10.242, -10.623], [0.382, 3.428, -10.514], [-3.915, 8.029, -10.395], [-4.03, 4.345, -10.403], [-1.86, 3.987, -10.274], [-6.134, 8.262, -10.35], [-0.606, 5.739, -10.146], [-2.714, 6.051, -9.649], [-1.051, 1.927, -9.599], [-5.144, 6.167, -9.578], [-5.003, 9.849, -9.402], [-2.177, 2.882, -9.483], [-1.595, 5.109, -9.455], [-3.938, 5.226, -9.445], [-3.802, 8.796, -9.382], [0.163, 2.76, -9.413], [-6.2, 8.914, -9.27], [-2.565, 7.061, -8.245], [1.314, 4.504, -8.262], [0.037, 0.051, -8.176], [-5.059, 7.1, -8.218], [-3.833, 4.396, -8.177], [-3.801, 7.962, -8.152], [0.048, 3.629, -8.184], [-2.514, 3.542, -8.143], [-1.268, 4.464, -8.132], [-6.265, 8.026, -8.099], [-2.547, 6.199, -6.955], [-1.23, 1.814, -6.965], [-5.048, 6.194, -6.948], [-3.8, 5.298, -6.926], [-5.022, 9.803, -6.913], [-2.512, 2.662, -6.919], [-3.784, 8.875, -6.914], [-1.266, 5.351, -6.916], [0.025, 2.712, -6.919], [-6.278, 8.922, -6.883], [-2.529, 7.108, -5.675], [1.272, 4.469, -5.682], [-5.037, 7.116, -5.677], [-3.788, 4.44, -5.661], [0.009, 0.015, -5.662], [-2.518, 3.563, -5.665], [-3.781, 8.003, -5.656], [-1.26, 4.46, -5.66], [0.009, 3.582, -5.663], [-6.286, 8.023, -5.645], [-5.04, 6.229, -4.413], [-2.523, 6.223, -4.411], [-1.256, 1.789, -4.412], [-2.516, 2.676, -4.41], [-1.258, 5.343, -4.403], [-3.779, 8.899, -4.402], [-3.785, 5.336, -4.403], [-5.035, 9.796, -4.405], [0.004, 2.68, -4.406], [-6.292, 8.906, -4.395], [-5.036, 7.121, -3.147], [-3.777, 8.011, -3.147], [-2.518, 3.561, -3.147], [-1.259, 4.451, -3.147], [-2.518, 7.121, -3.147], [-3.777, 4.451, -3.147], [-5.036, 10.682, -3.147], [-6.294, 8.011, -3.147], [0.0, 3.561, -3.147], [1.259, 4.451, -3.147], [-3.777, 8.902, -1.888], [-5.036, 6.231, -1.888], [-1.259, 5.341, -1.888], [-2.518, 2.67, -1.888], [-3.777, 5.341, -1.888], [-2.518, 6.231, -1.888], [1.259, 1.78, -1.888], [-5.036, 9.792, -1.888], [-1.259, 1.78, -1.888], [0.0, 2.67, -1.888], [-5.036, 7.121, -0.629], [-3.777, 8.011, -0.629], [-2.518, 3.561, -0.629], [-1.259, 4.451, -0.629], [-2.518, 7.121, -0.629], [-3.777, 4.451, -0.629], [-7.553, 7.121, -0.629], [-6.294, 8.011, -0.629], [0.0, 3.561, -0.629], [1.259, 4.451, -0.629], [-3.777, 8.902, 0.629], [-5.036, 6.231, 0.629], [-1.259, 5.341, 0.629], [-2.518, 2.67, 0.629], [-3.777, 5.341, 0.629], [-2.518, 6.231, 0.629], [1.259, 1.78, 0.629], [-5.036, 9.792, 0.629], [-1.259, 1.78, 0.629], [0.0, 2.67, 0.629], [-5.036, 7.121, 1.888], [-3.777, 8.011, 1.888], [-2.518, 3.561, 1.888], [-1.259, 4.451, 1.888], [-2.518, 7.121, 1.888], [-3.777, 4.451, 1.888], [-5.036, 10.682, 1.888], [-6.294, 8.011, 1.888], [0.0, 3.561, 1.888], [1.259, 4.451, 1.888], [-3.777, 8.902, 3.147], [-5.036, 6.231, 3.147], [-1.259, 5.341, 3.147], [-2.518, 2.67, 3.147], [-3.777, 5.341, 3.147], [-2.518, 6.231, 3.147], [-6.294, 8.902, 3.147], [-5.036, 9.792, 3.147], [-1.259, 1.78, 3.147], [0.0, 2.67, 3.147], [-6.289, 8.016, 4.384], [0.007, 0.005, 4.393], [1.256, 4.448, 4.4], [-1.264, 4.45, 4.398], [-3.778, 4.453, 4.399], [-0.005, 3.561, 4.414], [-2.522, 3.559, 4.415], [-5.03, 7.125, 4.419], [-2.519, 7.123, 4.411], [-3.772, 8.015, 4.428], [-6.287, 8.904, 5.615], [-5.031, 9.799, 5.645], [-1.269, 1.771, 5.656], [-3.772, 5.338, 5.649], [-1.263, 5.329, 5.652], [-0.006, 2.656, 5.681], [-2.521, 6.233, 5.668], [-2.521, 2.652, 5.688], [-5.024, 6.234, 5.702], [-3.773, 8.918, 5.712], [-6.286, 8.025, 6.825], [0.006, 0.035, 6.877], [-1.265, 4.426, 6.885], [1.247, 4.435, 6.89], [-3.762, 4.433, 6.872], [-0.014, 3.552, 6.971], [-2.512, 3.54, 6.968], [-5.02, 7.144, 6.99], [-2.524, 7.151, 6.933], [-3.785, 8.033, 7.016], [-6.281, 8.905, 8.016], [-5.084, 9.848, 8.089], [-3.762, 5.278, 8.082], [-1.276, 5.271, 8.112], [-1.238, 1.699, 8.138], [-2.485, 6.26, 8.149], [-0.01, 2.544, 8.295], [-3.819, 9.028, 8.349], [-4.976, 6.216, 8.306], [-2.515, 2.538, 8.344], [-6.1, 8.047, 8.973], [-1.408, 4.468, 9.117], [-3.552, 4.54, 9.114], [1.207, 4.388, 9.241], [2.189, 3.351, 9.376], [-2.594, 6.744, 9.35], [-3.96, 8.71, 9.721], [-4.71, 6.532, 9.64], [0.003, 2.636, 9.783], [-2.565, 2.692, 9.756], [-5.902, 8.489, 10.856], [-4.674, 4.712, 10.86], [-0.403, 4.48, 10.886], [1.656, 3.556, 13.235], [-4.206, 7.116, 13.276], [-2.551, 3.523, 13.291], [-2.173, 5.911, 13.334], [-3.84, 9.523, 13.395], [-0.48, 2.366, 13.453], [-0.231, 4.752, 15.415], [-6.079, 8.315, 15.422], [-4.427, 4.742, 15.411], [-0.467, 2.381, 17.51], [-3.82, 9.495, 17.503], [-2.141, 5.934, 17.509], [-2.503, 3.56, 17.502], [1.7, 3.564, 17.497], [-4.175, 7.117, 17.488], [-0.205, 4.758, 19.594], [-6.103, 8.319, 19.578], [-4.406, 4.739, 19.592]]}}], "notes_on_the_results": {"notes": ["the search could add or remove atoms at the chemical potentials given, as if from a reservoir, and the interface energy includes what that gained; had the two crystals been their only source, with pure elements left over, the same cells would give −1.93 J/m², or less if those elements reacted in turn"]}, "run_times": ["structure search with the learned potential PET-MAD, 3 runs (200 to 213 atoms): 1,457 to 2,007 s each on 16 vCPUs (AMD EPYC).", "r²SCAN relaxation in our DFT code (200 atoms): 430 s on 16 vCPUs (AMD EPYC).", "r²SCAN single point in our DFT code (200 atoms): 919 s on 16 vCPUs (AMD EPYC)."]}